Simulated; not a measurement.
{"formula": "CaSi7N10", "space_group": "Pc", "property": "large polarons", "method": {"name": "r²SCAN, by Fröhlich's model and Feynman's solution of it, from the band masses, the Born charges and the vibrations at Γ", "program": "dft", "known_error": "In our tests on six simple semiconductors and halides, the electrons' coupling lay within 20% of the value that follows from measurements in five (listed by Devreese, arXiv:cond-mat/0004497) and was half of it in CuCl (whose measured phonon we took from memory), and holes, edges of d or f bands and compounds of Pb, Bi or Po weren't tested."}, "notes": ["Masses are in electron masses, at the polar phonons' energy from each band edge, and α is the Fröhlich coupling. The model leaves out short-range forces, which can trap a carrier whatever its α.", "Here k is in the reciprocal vectors of the cell that is given.", "The remaining notes are on the crystal's structure and ground state.", "The gap in r²SCAN is typically 20 to 30% too narrow, by our tests."], "values": {"electron_frohlich_coupling": 2.43, "electron_polaron_binding_meV": 134, "electron_polaron_mass_m_e": 0.9, "hole_frohlich_coupling": null, "hole_polaron_binding_meV": null, "hole_polaron_mass_m_e": null, "mean_longitudinal_polar_phonon_meV": 54}, "structure": {"cell": {"a": 6.811, "b": 6.754, "c": 9.602, "beta": 105.55}, "sites": [["Ca", "2a", -0.0026, 0.0087, -0.0032], ["Si", "2a", 0.0594, 0.3735, 0.3113], ["Si", "2a", 0.246, 0.369, 0.63], ["Si", "2a", 0.3701, 0.0238, 0.2949], ["Si", "2a", 0.4254, 0.371, 0.9337], ["Si", "2a", 0.5564, 0.0251, 0.6047], ["Si", "2a", 0.6133, 0.3791, 0.238], ["Si", "2a", 0.7995, 0.3963, 0.5471], ["N", "2a", 0.0244, 0.3765, 0.4896], ["N", "2a", 0.1563, 0.1502, 0.288], ["N", "2a", 0.2079, 0.4214, 0.7975], ["N", "2a", 0.3408, 0.1339, 0.6449], ["N", "2a", 0.413, 0.4613, 0.098], ["N", "2a", 0.4565, 0.1182, 0.95], ["N", "2a", 0.5868, 0.1298, 0.2555], ["N", "2a", 0.6231, 0.4979, 0.397], ["N", "2a", 0.7522, 0.1641, 0.5928], ["N", "2a", 0.8312, 0.4229, 0.1831]], "relaxed_in": "r²SCAN", "starting_structure": "a calculated one from the Materials Project"}, "ground_state": {"method": "r²SCAN", "program": "dft", "energy_above_hull_meV_per_atom": 54, "magnetic_order": "none"}, "notes_on_the_results": {"notes": ["ε∞ is 3.87 and ε₀ is 13.2, and 1/ε∞ − 1/ε₀, as a mean over directions, is 0.176. The longitudinal polar modes that screen most lie between 10 and 147 meV. One mean stands for them only roughly.", "Electrons, at Γ: the conductivity mass is 0.56, and α uses ⟨√m⟩² = 0.56. Summed over the polar modes, α is 2.43, and with a mean phonon of 53 meV the length √(ħ/2mω) is 11.3 Å. The polaron is bound by 134 meV, and its mass is 0.90.", "Holes, at the zone-boundary point k = (0.5, 0, 0): the conductivity mass is 2.9, and α uses ⟨√m⟩² = 3.1. Summed over the polar modes, α is 5.76, and with a mean phonon of 53 meV the length √(ħ/2mω) is 4.9 Å. The polaron is bound by 338 meV, and its mass is 21. The polaron's binding and mass are unsure, since so strongly coupled a carrier may well trap itself and hop, which a large polaron's model doesn't describe. None of these numbers for the holes counts as a value, since in r²SCAN another valley at a point near k = (0.5, 0.41, 0), or a flat stretch of the band, lies within 0.05 eV of their edge, and the model leaves that out."]}, "run_times": {"this_property": ["r²SCAN DFPT Γ-point phonons, permittivity and Born charges with their ground state (36 atoms, 24 k-points, further k-points of its own for the field's response): 7 s on one H100 GPU.", "r²SCAN single point with band energies, 3 runs (36 atoms, 24 k-points): from 7 s (bands at 10 k-points) to 95 s (bands at 105 k-points) on 16 vCPUs, summing to 2.2 min.", "Together these used 36 vCPU-minutes and 7 s of an H100."]}}